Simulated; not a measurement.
{"series": "BH2Cl* → BH2* + Cl*, on the clean faces of conductors", "what_changes": "the face", "about": "These values are gathered from the members' own records, and the series may have further members that aren't given here. A pair of members is compared in the methods that have both. The methods disagree on it if two put it in opposite orders, each by more than any stated margin, and it's otherwise too close to tell if one is within that margin. Signs are counted likewise. A percentage is null where the mean size is within the margin. Agreement between methods doesn't show that they're right.", "quantities": [{"quantity": "the reaction's energy, in eV", "methods_and_checks": ["Plane-wave PAW DFT. rev-vdW-DF2 made the structures and vibrations, from starts that learned potentials proposed, and r²SCAN+rVV10, optB88-vdW and RPBE are single points on those structures. optB88-vdW is close kin to rev-vdW-DF2, so their agreement shows little, and RPBE has no dispersion, so it binds large fragments too weakly. A star marks what is adsorbed. Each fragment is alone in its cell on a clean face, where a film that grows is crowded and rough. Energies are electronic, with no zero-point energy unless they say so. Against 9 binding energies of H, O and small molecules on Ru, Rh and Ir, derived from measurements, the mean absolute error was 0.33 eV (29% of the mean size) in rev-vdW-DF2, 0.49 (43%) in r²SCAN+rVV10, 0.33 (29%) in optB88-vdW and 0.29 (25%) in RPBE. In rev-vdW-DF2, all of them were too strong. RPBE's error is mostly that of NH₃ and two alkanes, which it binds too weakly or not at all. In rev-vdW-DF2, 7 differences between them of over 0.2 eV (0.61 on average) were 25% off, and 100% had the right sign. So rev-vdW-DF2 missed our pass mark (0.2 eV and 25%, with differences under 50% off and 85% right in sign). Trends between faces are barely tested. No measured case had a halogen, a precursor or a large ligand, or was on Mo or a compound."], "members": [{"member": "Co(0001)", "rev-vdW-DF2": -0.27, "r²SCAN+rVV10": -0.27, "optB88-vdW": -0.29, "RPBE": -0.22}, {"member": "Cu(111)", "rev-vdW-DF2": 0.09, "r²SCAN+rVV10": -0.05, "optB88-vdW": 0.09, "RPBE": 0.16}, {"member": "Ir(111)", "rev-vdW-DF2": -0.2, "r²SCAN+rVV10": -0.38, "optB88-vdW": -0.07, "RPBE": 0.0}, {"member": "Mo(110)", "rev-vdW-DF2": -0.92, "r²SCAN+rVV10": -1.05, "optB88-vdW": -0.92, "RPBE": -0.82}, {"member": "Mo(111)", "rev-vdW-DF2": -1.14, "r²SCAN+rVV10": -1.32, "optB88-vdW": -1.05, "RPBE": -1.06}, {"member": "Mo(321)", "rev-vdW-DF2": -1.55, "r²SCAN+rVV10": -1.68, "optB88-vdW": -1.52, "RPBE": -1.49}, {"member": "Ni(111)", "rev-vdW-DF2": -0.34, "r²SCAN+rVV10": -0.34, "optB88-vdW": -0.35, "RPBE": -0.26}, {"member": "Rh(100)", "rev-vdW-DF2": -1.2, "r²SCAN+rVV10": -1.51, "optB88-vdW": -0.99, "RPBE": -1.02}, {"member": "Rh(111)", "rev-vdW-DF2": -0.38, "r²SCAN+rVV10": -0.44, "optB88-vdW": -0.4, "RPBE": -0.26}, {"member": "Rh(211)", "rev-vdW-DF2": -0.71, "r²SCAN+rVV10": -0.77, "optB88-vdW": -0.69, "RPBE": -0.79}, {"member": "Ru(0001)", "rev-vdW-DF2": -0.46, "r²SCAN+rVV10": -0.53, "optB88-vdW": -0.44, "RPBE": -0.3}, {"member": "W(110)", "rev-vdW-DF2": -0.81, "r²SCAN+rVV10": -0.99, "optB88-vdW": -0.79, "RPBE": -0.73}], "agreement": {"margin": 0.05, "all methods but RPBE": {"on_each_member's_sign": {"agree": 11, "disagree": 0, "too_close_to_tell": 1}, "on_each_pair's_order": {"agree": 61, "disagree": 2, "too_close_to_tell": 3}}, "all methods": {"on_each_member's_sign": {"agree": 10, "disagree": 0, "too_close_to_tell": 2}, "on_each_pair's_order": {"agree": 56, "disagree": 3, "too_close_to_tell": 7}}, "r²SCAN+rVV10 against rev-vdW-DF2": {"on_each_member's_sign": {"agree": 11, "disagree": 0, "too_close_to_tell": 1}, "on_each_pair's_order": {"agree": 63, "disagree": 1, "too_close_to_tell": 2}, "mean_difference": -0.12, "mean_absolute_difference_as_percent_of_the_mean_size": 17.8, "mean_absolute_difference_in_changes_between_members_as_percent_of_their_mean_size": 17.8}, "optB88-vdW against rev-vdW-DF2": {"on_each_member's_sign": {"agree": 12, "disagree": 0}, "on_each_pair's_order": {"agree": 63, "disagree": 1, "too_close_to_tell": 2}, "mean_difference": 0.0392, "mean_absolute_difference_as_percent_of_the_mean_size": 7.1, "mean_absolute_difference_in_changes_between_members_as_percent_of_their_mean_size": 12.7}, "RPBE against rev-vdW-DF2": {"on_each_member's_sign": {"agree": 11, "disagree": 0, "too_close_to_tell": 1}, "on_each_pair's_order": {"agree": 58, "disagree": 1, "too_close_to_tell": 7}, "mean_difference": 0.0917, "mean_absolute_difference_as_percent_of_the_mean_size": 15.6, "mean_absolute_difference_in_changes_between_members_as_percent_of_their_mean_size": 14.0}}}, {"quantity": "the barrier, as the rise from the reactants to the highest of them, the top and the products, in eV", "methods_and_checks": ["Plane-wave PAW DFT. rev-vdW-DF2 made the structures and vibrations, from starts that learned potentials proposed, and r²SCAN+rVV10, optB88-vdW and RPBE are single points on those structures. optB88-vdW is close kin to rev-vdW-DF2, so their agreement shows little, and RPBE has no dispersion, so it binds large fragments too weakly. A star marks what is adsorbed. Each fragment is alone in its cell on a clean face, where a film that grows is crowded and rough. Energies are electronic, with no zero-point energy unless they say so. Against 15 barriers of small molecules on Ru, Rh, Ir and NiAl, derived from measurements (three are those of functionals that match molecular beams, one of them RPBE), the mean absolute error was 0.41 eV (46% of the mean size) in rev-vdW-DF2, 0.50 (55%) in r²SCAN+rVV10, 0.35 (39%) in optB88-vdW and 0.16 (18%) in RPBE. On average rev-vdW-DF2 put the 7 from the gas 0.56 eV (77%) too low, the 5 splittings on the surface 0.29 eV (31%) too low and the 3 recombinations 0.28 eV (22%) too high. In rev-vdW-DF2, 29 differences between them of over 0.2 eV (0.87 on average) were 58% off, and 86% had the right sign. So rev-vdW-DF2 missed our pass mark (0.2 eV and 25%, with differences under 50% off and 85% right in sign). RPBE met it. Trends between faces are barely tested. No measured case had a halogen, a precursor or a large ligand, or was on Mo or a silicide."], "members": [{"member": "Co(0001)", "rev-vdW-DF2": 0.24, "r²SCAN+rVV10": 0.23, "optB88-vdW": 0.23, "RPBE": 0.27}, {"member": "Cu(111)", "rev-vdW-DF2": 0.3, "r²SCAN+rVV10": 0.26, "optB88-vdW": 0.29, "RPBE": 0.37}, {"member": "Ir(111)", "note": "Further bonds part past its top. ", "r²SCAN+rVV10": 1.28, "optB88-vdW": 1.05, "RPBE": 1.24}, {"member": "Mo(110)", "note": "On a rigid slab the saddle has no imaginary mode, so its lowest one is left out of the rates.", "rev-vdW-DF2": 0.14, "r²SCAN+rVV10": 0.14, "optB88-vdW": 0.14, "RPBE": 0.21}, {"member": "Mo(111)", "rev-vdW-DF2": 0.02, "r²SCAN+rVV10": 0.02, "optB88-vdW": 0.03, "RPBE": 0.05}, {"member": "Mo(321)", "rev-vdW-DF2": 0.05, "r²SCAN+rVV10": 0.06, "optB88-vdW": 0.04, "RPBE": 0.05}, {"member": "Ni(111)", "rev-vdW-DF2": 0.26, "r²SCAN+rVV10": 0.28, "optB88-vdW": 0.26, "RPBE": 0.31}, {"member": "Rh(100)", "rev-vdW-DF2": 0.02, "r²SCAN+rVV10": 0.01, "optB88-vdW": 0.02, "RPBE": 0.03}, {"member": "Rh(111)", "rev-vdW-DF2": 0.43, "r²SCAN+rVV10": 0.45, "optB88-vdW": 0.4, "RPBE": 0.51}, {"member": "Rh(211)", "rev-vdW-DF2": 0.24, "r²SCAN+rVV10": 0.26, "optB88-vdW": 0.22, "RPBE": 0.26}, {"member": "Ru(0001)", "rev-vdW-DF2": 0.31, "r²SCAN+rVV10": 0.31, "optB88-vdW": 0.29, "RPBE": 0.36}, {"member": "W(110)", "rev-vdW-DF2": 0.18, "r²SCAN+rVV10": 0.19, "optB88-vdW": 0.17, "RPBE": 0.19}]}]}